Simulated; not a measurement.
{"formula": "Sr2CaPd3Sb4", "space_group": "P-4m2", "property": "electric field gradients and quadrupole couplings", "method": {"name": "r²SCAN+rVV10", "program": "our DFT code", "known_error": "In our tests on 74 crystals, 83 quadrupole couplings of various elements lay typically 10% from the measured ones, and within 25% four times in five, though small ones can be far off."}, "notes": ["The gradients are for atoms at rest. Vzz is the tensor's principal value of largest size. A coupling is the size of eQVzz/h, for the isotope's tabulated quadrupole moment Q (Stone, IAEA, INDC(NDS)-0833, 2021). A site's number counts its element's sites in the structure's order.", "Spin–orbit coupling is left out, which can move the gradients at and beside Sb. In our tests it moved some heavy elements' by next to nothing, and Bi's in Bi₂Se₃ by over half."], "caution": "Some of these results are doubtful; see the notes after them.", "values": {"sites": {"Sr": {"Vzz_1e21_V_per_m2": 3.15, "asymmetry": 0.21, "isotope": "87Sr", "quadrupole_coupling_size_MHz": 23.3, "highest_NQR_line_MHz": 3.86}, "Ca": {"Vzz_1e21_V_per_m2": -0.24, "asymmetry": 0.0, "isotope": "43Ca", "quadrupole_coupling_size_MHz": 0.233, "highest_NQR_line_MHz": 0.05}, "Pd1": {"Vzz_1e21_V_per_m2": -1.2, "asymmetry": 0.0, "isotope": "105Pd", "quadrupole_coupling_size_MHz": 19.1, "highest_NQR_line_MHz": 5.74}, "Pd2": {"Vzz_1e21_V_per_m2": -4.76, "asymmetry": 0.3, "isotope": "105Pd", "quadrupole_coupling_size_MHz": 76.0, "highest_NQR_line_MHz": 22.4}, "Sb1": {"Vzz_1e21_V_per_m2": -21.4, "asymmetry": 0.0, "Vzz_axis": "along c", "isotope": "121Sb", "quadrupole_coupling_size_MHz": 281, "highest_NQR_line_MHz": 84.4}, "Sb2": {"Vzz_1e21_V_per_m2": -26.1, "asymmetry": 0.0, "Vzz_axis": "along c", "isotope": "121Sb", "quadrupole_coupling_size_MHz": 342, "highest_NQR_line_MHz": 103}, "Sb3": {"Vzz_1e21_V_per_m2": -21.6, "asymmetry": 0.71, "Vzz_axis": "at right angles to c", "isotope": "121Sb", "quadrupole_coupling_size_MHz": 284, "highest_NQR_line_MHz": 78.8}}}, "structure": {"cell": {"a": 4.609, "c": 11.885}, "sites": [["Sr", "2g", 0, 0.5, 0.2656], ["Ca", "1a", 0, 0, 0], ["Pd", "1b", 0.5, 0.5, 0], ["Pd", "2g", 0, 0.5, 0.6186], ["Sb", "1c", 0.5, 0.5, 0.5], ["Sb", "1d", 0, 0, 0.5], ["Sb", "2g", 0, 0.5, 0.843]], "relaxed_in": "r²SCAN+rVV10", "starting_structure": "a calculated one from the Alexandria database"}, "ground_state": {"method": "r²SCAN+rVV10", "program": "our DFT code", "energy_above_hull_meV_per_atom": 89, "magnetic_order": "none"}, "notes_on_the_results": {"notes": ["By Löwdin's projections, Sb1's p orbital along the axis of Vzz holds 1.29 electrons, and the two across it 1.04 each on average; Sb2's p orbital along the axis of Vzz holds 1.32 electrons, and the two across it 1.02 each on average; Sb3's p orbital along the axis of Vzz holds 1.40 electrons, and the two across it 1.23 each on average. These counts move charge from anions to cations, so they compare only between sites with like neighbours, and to about 0.03 electron. In our tests such counts followed large changes of a gradient, but not always those of about 10%.", "The gradient at Pd1 and Pd2 is what is left of large parts that cancel. In our repeats of gradients over 0.3 × 10²¹ V/m² that passed our other checks, our DFT code's and VASP's sizes differed by over a quarter at 3 of 36 sites of Pd and 12 of 55 of Pt.", "At Sr, Ca, Pd1 and Pd2, a coarser mesh of k-points may change the gradient by up to a quarter, or by 0.04 × 10²¹ V/m² where it is small."]}, "run_times": {"this_property": ["Our DFT code, r²SCAN+rVV10 single point with electric field gradients, 2 runs (10 atoms): 26 s (768 k-points) and 37 s (1,568 k-points) on 16 vCPUs (Intel Xeon).", "Our DFT code, r²SCAN+rVV10 single point (10 atoms, 384 k-points): 39 s on 4 vCPUs (AMD EPYC).", "Together these used 19 vCPU-minutes."]}}